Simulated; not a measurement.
{"material": "amorphous Sn₀.₈Al₀.₂O₁.₉ on Si₃Ge", "family": "amorphous insulators on silicon, germanium and other cubic channels", "design": {"channel": "Si3Ge", "host": "Sn", "guest": "Al", "share": 0.2, "nitrogen": 0}, "what": "one periodic stack of amorphous Sn₀.₈Al₀.₂O₁.₉ and Si₃Ge(001), with two interfaces", "formula": "Al8Sn32Ge24O92Si64", "method": "A stack is periodic, with two abrupt interfaces on Si₃Ge(001), and has no native oxide, interlayer, hydrogen or fixed charge. The insulator has just enough extra anions to take the electrons of the faces' cut bonds. The channel is an unstrained, ordered cell of eight atoms, and not a random alloy. The insulator was melted and quenched between the faces by the learned potential PET-MAD, with every mass set to 25 u, under restraints that keep the channel whole, its back bonds free of anions, the anions apart and the film unpolarised. Then r²SCAN relaxed it for up to about eight steps at one k-point, with the channel's inner planes held, and lined up the two sides by the potentials at their atoms. The insulator's edges are medians over 6 cells of the glass alone, which PET-MAD quenched and r²SCAN relaxed. They are from PBE0 with 1/ε∞ of exact exchange, in one snapshot of PET-MAD's zero-point and 300 K vibrations. The channel's edges are HSE06's at r²SCAN's lattice, with the valence edge raised as spin–orbit coupling raises r²SCAN's. The code is our DFT code, but for the channel's lattice and spin–orbit shift and the glass's ε∞, which are VASP's.", "check_against_measurements": {"summary": "This method failed its check, against internal photoemission from one group on 12 channels and photoemission from seven groups on silicon. Between channels, a change in the insulator's conduction edge over the channel's valence edge was 0.68 eV off (root mean square), where 0.5 was allowed and predicting no change gives 0.70. A change of insulator was 0.69 eV off for electrons, against 0.64, and 0.87 for holes, against 0.92. Without silica, both were about twice as far off as predicting no change. Against internal photoemission, the conduction edges of insulators other than silica lay 0.5 eV too low on silicon, on average, and 0.5 eV too high on germanium. Barriers for holes were 0.7 eV too high on average, and Al₂O₃'s and HfO₂'s on silicon 0.9 to 2.3 eV too high. Nine of the alloy channels weren't compared, SiGe among them. The channel's gap, which the barrier for electrons subtracts, is unchecked, as are the density, the permittivity and the bonds.", "properties": {}}, "caveats": ["The potential feels no long-range field, and it sets where the ions near the interface end up, and so the interface's dipole. Melting eight pairs again in r²SCAN moved their mean barriers by up to 0.7 eV, and the standard errors leave that out.", "A stack has a gap if r²SCAN gives it over 0.3 eV at its one k-point. The others are averaged in, and the mean is unsound if they are the majority.", "By our own rule, a cell is partly crystallised if its cations' strongest Bragg peak is over half a perfect crystal's. Glassy ones have 0.15 to 0.4 of it, and some lie between.", "The hybrid's gaps of these glasses can miss those of real films by about 2 eV either way. Silica's is 9.9 eV against a measured 8.9 (Afanas'ev and Stesmans, 2000)."], "this_stack": {"electron_barrier_ev": -0.724, "hole_barrier_ev": 3.263, "r2scan_gap_at_one_k_point_ev": 0.595}, "mean_of_all_stacks": {"electron_barrier_ev": null, "hole_barrier_ev": null, "percent_with_a_gap": 30.0}, "partly_crystallised": false, "strongest_bragg_peak_of_the_cations": 0.262, "mean_atom_of_the_channel_faces": {"bonds_to_insulator_anions": 2.125, "bonds_to_insulator_cations": 0.0, "bonds_along_the_face": 0.0, "share_with_under_four_bonds": 0.0}, "largest_force_left_ev_angstrom": 0.283, "quench_ps": 14.1, "structure_from_learned_potential": {"lattice_angstrom": [[10.99, 0.0, 0.0], [0.0, 10.99, 0.0], [0.0, 0.0, 30.524]], "sites_fractional": [["Si", 0.9761, 0.9904, 0.4617], ["Si", 0.2754, 0.2711, 0.4484], ["Si", 0.969, 0.4865, 0.4489], ["Si", 0.291, 0.7817, 0.4471], ["Si", 0.4852, 0.0006, 0.4546], ["Si", 0.7632, 0.2747, 0.4531], ["Si", 0.478, 0.4846, 0.4499], ["Si", 0.7655, 0.7827, 0.4673], ["Ge", 0.1207, 0.3766, 0.4071], ["Si", 0.3807, 0.1301, 0.4039], ["Ge", 0.1202, 0.8801, 0.4119], ["Si", 0.3855, 0.6327, 0.4029], ["Ge", 0.6238, 0.377, 0.406], ["Si", 0.8789, 0.1296, 0.4102], ["Ge", 0.6278, 0.8841, 0.4068], ["Si", 0.8682, 0.6394, 0.4062], ["Si", 0.0001, 0.2486, 0.3615], ["Ge", 0.2483, 0.0019, 0.3617], ["Si", 0.0019, 0.7535, 0.362], ["Ge", 0.2506, 0.5042, 0.3609], ["Si", 0.5032, 0.2519, 0.3594], ["Ge", 0.7571, 0.0069, 0.3614], ["Si", 0.5084, 0.755, 0.3594], ["Ge", 0.7508, 0.506, 0.3608], ["Si", 0.1236, 0.1264, 0.315], ["Si", 0.3764, 0.3736, 0.315], ["Si", 0.1236, 0.6264, 0.315], ["Si", 0.3764, 0.8736, 0.315], ["Si", 0.6236, 0.1264, 0.315], ["Si", 0.8764, 0.3736, 0.315], ["Si", 0.6236, 0.6264, 0.315], ["Si", 0.8764, 0.8736, 0.315], ["Si", 0.9986, 0.0014, 0.271], ["Si", 0.2514, 0.2486, 0.271], ["Si", 0.9986, 0.5014, 0.271], ["Si", 0.2514, 0.7486, 0.271], ["Si", 0.4986, 0.0014, 0.271], ["Si", 0.7514, 0.2486, 0.271], ["Si", 0.4986, 0.5014, 0.271], ["Si", 0.7514, 0.7486, 0.271], ["Ge", 0.1236, 0.3736, 0.226], ["Si", 0.3764, 0.1264, 0.226], ["Ge", 0.1236, 0.8736, 0.226], ["Si", 0.3764, 0.6264, 0.226], ["Ge", 0.6236, 0.3736, 0.226], ["Si", 0.8764, 0.1264, 0.226], ["Ge", 0.6236, 0.8736, 0.226], ["Si", 0.8764, 0.6264, 0.226], ["Si", 0.9986, 0.2486, 0.18], ["Ge", 0.2514, 0.0014, 0.18], ["Si", 0.9986, 0.7486, 0.18], ["Ge", 0.2514, 0.5014, 0.18], ["Si", 0.4986, 0.2486, 0.18], ["Ge", 0.7514, 0.0014, 0.18], ["Si", 0.4986, 0.7486, 0.18], ["Ge", 0.7514, 0.5014, 0.18], ["Si", 0.1236, 0.1264, 0.135], ["Si", 0.3764, 0.3736, 0.135], ["Si", 0.1236, 0.6264, 0.135], ["Si", 0.3764, 0.8736, 0.135], ["Si", 0.6236, 0.1264, 0.135], ["Si", 0.8764, 0.3736, 0.135], ["Si", 0.6236, 0.6264, 0.135], ["Si", 0.8764, 0.8736, 0.135], ["Si", 0.008, 0.9914, 0.0901], ["Si", 0.2546, 0.2476, 0.0903], ["Si", 0.9936, 0.5027, 0.09], ["Si", 0.2623, 0.7424, 0.0914], ["Si", 0.4983, 0.0013, 0.09], ["Si", 0.7561, 0.2483, 0.0888], ["Si", 0.5039, 0.496, 0.0895], ["Si", 0.7546, 0.7496, 0.0892], ["Ge", 0.1135, 0.3641, 0.0489], ["Si", 0.3869, 0.1325, 0.0432], ["Ge", 0.1492, 0.8703, 0.0452], ["Si", 0.3832, 0.6206, 0.0444], ["Ge", 0.6345, 0.3805, 0.0413], ["Si", 0.8838, 0.116, 0.0464], ["Ge", 0.6127, 0.8632, 0.0448], ["Si", 0.8871, 0.6372, 0.0413], ["Si", 0.0285, 0.2134, 0.0011], ["Ge", 0.2597, 0.016, 0.9925], ["Si", 0.0524, 0.7287, 0.9987], ["Ge", 0.2322, 0.4979, 0.0034], ["Si", 0.5355, 0.23, 0.9979], ["Ge", 0.7348, 0.0065, 0.0014], ["Si", 0.4805, 0.6945, 0.9802], ["Ge", 0.7328, 0.5429, 0.9937], ["Sn", 0.9007, 0.651, 0.5504], ["Sn", 0.6057, 0.8091, 0.5557], ["Al", 0.9486, 0.9258, 0.9292], ["O", 0.5524, 0.6263, 0.5805], ["O", 0.8661, 0.8938, 0.4725], ["O", 0.6357, 0.8247, 0.4924], ["O", 0.4906, 0.891, 0.6849], ["O", 0.309, 0.2361, 0.6703], ["O", 0.3932, 0.4286, 0.6229], ["O", 0.9583, 0.266, 0.9595], ["O", 0.4289, 0.2272, 0.8691], ["O", 0.7633, 0.748, 0.5841], ["O", 0.279, 0.6372, 0.6742], ["Al", 0.2945, 0.8494, 0.5868], ["Sn", 0.5483, 0.9854, 0.6345], ["Al", 0.7726, 0.2682, 0.8147], ["Sn", 0.6262, 0.7352, 0.731], ["O", 0.8021, 0.6634, 0.4955], ["O", 0.237, 0.8848, 0.6387], ["O", 0.1317, 0.1185, 0.9846], ["Sn", 0.9763, 0.2215, 0.8962], ["O", 0.299, 0.7844, 0.7721], ["Sn", 0.1636, 0.6161, 0.5306], ["O", 0.1313, 0.6135, 0.9804], ["Sn", 0.1241, 0.8391, 0.7689], ["O", 0.2585, 0.1764, 0.773], ["O", 0.7625, 0.2581, 0.6818], ["O", 0.3748, 0.3788, 0.4546], ["Sn", 0.5861, 0.0217, 0.7981], ["O", 0.729, 0.288, 0.7596], ["O", 0.5659, 0.4898, 0.875], ["O", 0.039, 0.7535, 0.5354], ["O", 0.7949, 0.95, 0.9494], ["O", 0.3101, 0.0191, 0.9362], ["Sn", 0.6988, 0.6073, 0.6222], ["Sn", 0.3791, 0.2495, 0.734], ["Sn", 0.7133, 0.867, 0.8907], ["O", 0.0295, 0.0628, 0.504], ["O", 0.6492, 0.9842, 0.5766], ["O", 0.5249, 0.1287, 0.7439], ["O", 0.2773, 0.4776, 0.5376], ["Sn", 0.064, 0.9274, 0.6636], ["O", 0.7517, 0.2113, 0.5861], ["O", 0.0179, 0.7328, 0.6541], ["O", 0.2941, 0.4806, 0.8738], ["O", 0.9681, 0.8714, 0.7216], ["Sn", 0.1211, 0.2583, 0.6588], ["O", 0.8828, 0.5133, 0.706], ["O", 0.125, 0.4512, 0.6652], ["O", 0.7715, 0.5122, 0.9398], ["O", 0.4721, 0.6654, 0.7083], ["Al", 0.3761, 0.2607, 0.6123], ["Sn", 0.1419, 0.6114, 0.6318], ["O", 0.2706, 0.7054, 0.4905], ["O", 0.9964, 0.0485, 0.8995], ["O", 0.3018, 0.4331, 0.7316], ["O", 0.3843, 0.8923, 0.4595], ["O", 0.5172, 0.3565, 0.7131], ["O", 0.0732, 0.6506, 0.7416], ["O", 0.0276, 0.8268, 0.9612], ["O", 0.1962, 0.91, 0.7148], ["O", 0.8085, 0.5104, 0.5826], ["Sn", 0.4236, 0.4988, 0.6846], ["O", 0.5232, 0.5262, 0.4977], ["O", 0.9838, 0.811, 0.809], ["O", 0.6265, 0.6681, 0.9856], ["O", 0.7428, 0.0446, 0.7559], ["O", 0.2396, 0.2091, 0.4939], ["O", 0.2597, 0.3827, 0.9634], ["Sn", 0.4458, 0.4856, 0.5565], ["Sn", 0.1196, 0.4727, 0.7345], ["O", 0.4873, 0.6513, 0.8167], ["O", 0.5646, 0.7712, 0.8933], ["O", 0.8655, 0.3828, 0.4602], ["Sn", 0.3259, 0.3201, 0.9087], ["O", 0.6483, 0.1717, 0.8311], ["O", 0.0471, 0.5461, 0.581], ["O", 0.8896, 0.8201, 0.8912], ["O", 0.9244, 0.9753, 0.6233], ["O", 0.4473, 0.9551, 0.8349], ["O", 0.2182, 0.2159, 0.5936], ["O", 0.6606, 0.5579, 0.7559], ["O", 0.4781, 0.1333, 0.6086], ["O", 0.0595, 0.2995, 0.724], ["O", 0.9285, 0.2167, 0.8242], ["O", 0.251, 0.955, 0.5481], ["O", 0.3408, 0.7724, 0.8676], ["Sn", 0.7239, 0.4204, 0.7139], ["O", 0.4471, 0.8343, 0.9686], ["Sn", 0.5914, 0.1917, 0.8957], ["O", 0.4774, 0.3035, 0.559], ["O", 0.1041, 0.3997, 0.7972], ["Sn", 0.175, 0.1093, 0.541], ["Al", 0.6808, 0.1582, 0.7201], ["O", 0.7605, 0.2612, 0.901], ["Sn", 0.6017, 0.1611, 0.5494], ["O", 0.6871, 0.0526, 0.6697], ["Al", 0.42, 0.8025, 0.812], ["Sn", 0.3362, 0.8024, 0.6978], ["Sn", 0.8676, 0.9332, 0.7803], ["Sn", 0.0797, 0.2061, 0.7818], ["O", 0.4155, 0.6018, 0.9459], ["O", 0.2514, 0.6932, 0.5847], ["O", 0.0372, 0.0244, 0.7814], ["O", 0.7902, 0.7709, 0.7562], ["Sn", 0.8399, 0.1311, 0.6388], ["O", 0.7362, 0.7175, 0.6754], ["O", 0.7767, 0.6698, 0.8448], ["O", 0.1549, 0.2826, 0.8802], ["O", 0.763, 0.4182, 0.8355], ["O", 0.4933, 0.275, 0.9484], ["O", 0.0259, 0.5324, 0.4947], ["Sn", 0.4302, 0.6115, 0.8813], ["Al", 0.9289, 0.7112, 0.8511], ["Sn", 0.111, 0.4603, 0.8597], ["O", 0.4581, 0.8553, 0.5926], ["O", 0.7371, 0.937, 0.8298], ["Sn", 0.8952, 0.336, 0.5629], ["O", 0.5161, 0.0651, 0.5006], ["O", 0.0542, 0.1023, 0.6795], ["Sn", 0.6507, 0.5603, 0.8227], ["O", 0.9528, 0.4041, 0.8874], ["O", 0.5867, 0.0098, 0.9047], ["O", 0.966, 0.2637, 0.6219], ["O", 0.0575, 0.6258, 0.857], ["O", 0.6388, 0.1301, 0.9827], ["Al", 0.7915, 0.4212, 0.895], ["O", 0.6217, 0.4928, 0.663], ["Sn", 0.4268, 0.9054, 0.9061], ["O", 0.5418, 0.8517, 0.771], ["O", 0.7075, 0.2308, 0.499], ["Sn", 0.9077, 0.695, 0.7092]]}, "structure_after_r2scan": {"lattice_angstrom": [[10.99, 0.0, 0.0], [0.0, 10.99, 0.0], [0.0, 0.0, 30.524]], "sites_fractional": [["Si", 0.9603, 0.9922, 0.4598], ["Si", 0.2713, 0.2668, 0.4485], ["Si", 0.9599, 0.4734, 0.4481], ["Si", 0.2803, 0.7786, 0.4491], ["Si", 0.4754, 0.9959, 0.4532], ["Si", 0.7505, 0.2691, 0.4518], ["Si", 0.4678, 0.4838, 0.4505], ["Si", 0.7379, 0.8004, 0.468], ["Ge", 0.1171, 0.3718, 0.4066], ["Si", 0.3746, 0.1276, 0.403], ["Ge", 0.1119, 0.8787, 0.4147], ["Si", 0.3758, 0.632, 0.4049], ["Ge", 0.6132, 0.3764, 0.4069], ["Si", 0.8681, 0.1289, 0.4093], ["Ge", 0.6246, 0.8773, 0.4057], ["Si", 0.8795, 0.6177, 0.4004], ["Si", 0.9951, 0.245, 0.3611], ["Ge", 0.2426, 0.9975, 0.362], ["Si", 0.0018, 0.7544, 0.3618], ["Ge", 0.2481, 0.5022, 0.3609], ["Si", 0.4991, 0.249, 0.3591], ["Ge", 0.7524, 0.0034, 0.3604], ["Si", 0.5017, 0.7488, 0.3599], ["Ge", 0.7434, 0.4984, 0.3597], ["Si", 0.1236, 0.1264, 0.315], ["Si", 0.3764, 0.3736, 0.315], ["Si", 0.1236, 0.6264, 0.315], ["Si", 0.3764, 0.8736, 0.315], ["Si", 0.6236, 0.1264, 0.315], ["Si", 0.8764, 0.3736, 0.315], ["Si", 0.6236, 0.6264, 0.315], ["Si", 0.8764, 0.8736, 0.315], ["Si", 0.9986, 0.0014, 0.271], ["Si", 0.2514, 0.2486, 0.271], ["Si", 0.9986, 0.5014, 0.271], ["Si", 0.2514, 0.7486, 0.271], ["Si", 0.4986, 0.0014, 0.271], ["Si", 0.7514, 0.2486, 0.271], ["Si", 0.4986, 0.5014, 0.271], ["Si", 0.7514, 0.7486, 0.271], ["Ge", 0.1236, 0.3736, 0.226], ["Si", 0.3764, 0.1264, 0.226], ["Ge", 0.1236, 0.8736, 0.226], ["Si", 0.3764, 0.6264, 0.226], ["Ge", 0.6236, 0.3736, 0.226], ["Si", 0.8764, 0.1264, 0.226], ["Ge", 0.6236, 0.8736, 0.226], ["Si", 0.8764, 0.6264, 0.226], ["Si", 0.9986, 0.2486, 0.18], ["Ge", 0.2514, 0.0014, 0.18], ["Si", 0.9986, 0.7486, 0.18], ["Ge", 0.2514, 0.5014, 0.18], ["Si", 0.4986, 0.2486, 0.18], ["Ge", 0.7514, 0.0014, 0.18], ["Si", 0.4986, 0.7486, 0.18], ["Ge", 0.7514, 0.5014, 0.18], ["Si", 0.1236, 0.1264, 0.135], ["Si", 0.3764, 0.3736, 0.135], ["Si", 0.1236, 0.6264, 0.135], ["Si", 0.3764, 0.8736, 0.135], ["Si", 0.6236, 0.1264, 0.135], ["Si", 0.8764, 0.3736, 0.135], ["Si", 0.6236, 0.6264, 0.135], ["Si", 0.8764, 0.8736, 0.135], ["Si", 0.0052, 0.9938, 0.0906], ["Si", 0.253, 0.249, 0.0907], ["Si", 0.9945, 0.5022, 0.0908], ["Si", 0.2554, 0.7484, 0.0924], ["Si", 0.4962, 0.9956, 0.0884], ["Si", 0.7512, 0.2531, 0.0892], ["Si", 0.5, 0.4982, 0.0906], ["Si", 0.7623, 0.7416, 0.0912], ["Ge", 0.1118, 0.366, 0.049], ["Si", 0.3834, 0.1333, 0.0438], ["Ge", 0.1434, 0.8761, 0.045], ["Si", 0.373, 0.6217, 0.048], ["Ge", 0.6287, 0.3859, 0.0415], ["Si", 0.8822, 0.1222, 0.0486], ["Ge", 0.6366, 0.8616, 0.0462], ["Si", 0.8923, 0.6366, 0.0416], ["Si", 0.019, 0.2216, 0.0016], ["Ge", 0.2495, 0.025, 0.995], ["Si", 0.0486, 0.7367, 0.9982], ["Ge", 0.2269, 0.5053, 0.006], ["Si", 0.5307, 0.2325, 0.9998], ["Ge", 0.7384, 0.0153, 0.0035], ["Si", 0.4748, 0.7065, 0.9882], ["Ge", 0.7292, 0.5547, 0.9975], ["Sn", 0.873, 0.6377, 0.5417], ["Sn", 0.5811, 0.8055, 0.5585], ["Al", 0.9404, 0.9338, 0.9281], ["O", 0.5257, 0.626, 0.5818], ["O", 0.8471, 0.9015, 0.4734], ["O", 0.6161, 0.8311, 0.4973], ["O", 0.4747, 0.8694, 0.682], ["O", 0.2898, 0.2373, 0.6687], ["O", 0.3694, 0.4242, 0.6201], ["O", 0.947, 0.282, 0.9618], ["O", 0.411, 0.2397, 0.8703], ["O", 0.7443, 0.7352, 0.5798], ["O", 0.2514, 0.6204, 0.669], ["Al", 0.2628, 0.8454, 0.5852], ["Sn", 0.5145, 0.9835, 0.633], ["Al", 0.749, 0.2645, 0.8123], ["Sn", 0.5883, 0.7436, 0.7269], ["O", 0.7829, 0.6672, 0.4844], ["O", 0.2159, 0.88, 0.6392], ["O", 0.1219, 0.1259, 0.9856], ["Sn", 0.9357, 0.2433, 0.8976], ["O", 0.2599, 0.7616, 0.7924], ["Sn", 0.1406, 0.616, 0.5292], ["O", 0.1322, 0.6231, 0.981], ["Sn", 0.0986, 0.7956, 0.7728], ["O", 0.232, 0.1756, 0.7757], ["O", 0.7288, 0.2527, 0.6808], ["O", 0.3677, 0.3753, 0.4577], ["Sn", 0.5592, 0.0166, 0.7987], ["O", 0.7, 0.2784, 0.758], ["O", 0.5753, 0.4944, 0.878], ["O", 0.01, 0.7466, 0.5315], ["O", 0.789, 0.9574, 0.9515], ["O", 0.2969, 0.0219, 0.9386], ["Sn", 0.6791, 0.596, 0.619], ["Sn", 0.3487, 0.2442, 0.7336], ["Sn", 0.7002, 0.892, 0.8938], ["O", 0.0075, 0.0668, 0.503], ["O", 0.6261, 0.9798, 0.579], ["O", 0.4945, 0.1244, 0.7456], ["O", 0.2537, 0.4773, 0.5361], ["Sn", 0.0406, 0.9174, 0.6682], ["O", 0.7255, 0.2109, 0.5846], ["O", 0.9919, 0.7243, 0.6556], ["O", 0.286, 0.4903, 0.8786], ["O", 0.939, 0.8603, 0.7228], ["Sn", 0.099, 0.2445, 0.6578], ["O", 0.8529, 0.5043, 0.7085], ["O", 0.0905, 0.4375, 0.664], ["O", 0.7532, 0.5344, 0.9426], ["O", 0.434, 0.6548, 0.7115], ["Al", 0.3512, 0.2595, 0.61], ["Sn", 0.1061, 0.5983, 0.6302], ["O", 0.2588, 0.7115, 0.4949], ["O", 0.9677, 0.0692, 0.9024], ["O", 0.2694, 0.4246, 0.73], ["O", 0.375, 0.8891, 0.4603], ["O", 0.49, 0.3539, 0.7142], ["O", 0.0371, 0.6344, 0.7437], ["O", 0.0194, 0.8322, 0.9599], ["O", 0.1725, 0.8631, 0.7187], ["O", 0.7797, 0.4974, 0.5751], ["Sn", 0.3942, 0.4892, 0.6828], ["O", 0.5114, 0.5259, 0.4987], ["O", 0.9479, 0.7998, 0.8089], ["O", 0.6229, 0.706, 0.0017], ["O", 0.7113, 0.0365, 0.7554], ["O", 0.2323, 0.2024, 0.4933], ["O", 0.2624, 0.3874, 0.9679], ["Sn", 0.4229, 0.4831, 0.5548], ["Sn", 0.0847, 0.4578, 0.7333], ["O", 0.4816, 0.6583, 0.8249], ["O", 0.5655, 0.7825, 0.904], ["O", 0.8544, 0.3753, 0.4607], ["Sn", 0.3027, 0.3253, 0.91], ["O", 0.6303, 0.1659, 0.8326], ["O", 0.017, 0.5378, 0.5784], ["O", 0.872, 0.8288, 0.891], ["O", 0.8944, 0.9766, 0.6342], ["O", 0.4322, 0.9507, 0.8416], ["O", 0.1937, 0.2156, 0.592], ["O", 0.6278, 0.5588, 0.7532], ["O", 0.451, 0.1314, 0.6059], ["O", 0.027, 0.2843, 0.7242], ["O", 0.9028, 0.2204, 0.826], ["O", 0.2177, 0.954, 0.5486], ["O", 0.3378, 0.7683, 0.8793], ["Sn", 0.6899, 0.4147, 0.7133], ["O", 0.4319, 0.8432, 0.9759], ["Sn", 0.5755, 0.2079, 0.8955], ["O", 0.4563, 0.3013, 0.5572], ["O", 0.081, 0.3967, 0.7979], ["Sn", 0.1518, 0.1115, 0.5391], ["Al", 0.6485, 0.1528, 0.7202], ["O", 0.7397, 0.2869, 0.9021], ["Sn", 0.5792, 0.1609, 0.547], ["O", 0.6482, 0.0502, 0.6702], ["Al", 0.3942, 0.8001, 0.8189], ["Sn", 0.3112, 0.7865, 0.6882], ["Sn", 0.842, 0.9275, 0.7783], ["Sn", 0.052, 0.1975, 0.7827], ["O", 0.4404, 0.601, 0.9534], ["O", 0.214, 0.6919, 0.585], ["O", 0.0018, 0.0221, 0.7818], ["O", 0.7527, 0.7653, 0.7565], ["Sn", 0.7979, 0.1273, 0.6378], ["O", 0.708, 0.7104, 0.6732], ["O", 0.7759, 0.6263, 0.8555], ["O", 0.1301, 0.2989, 0.8853], ["O", 0.7372, 0.414, 0.8292], ["O", 0.4853, 0.2729, 0.9507], ["O", 0.003, 0.5258, 0.495], ["Sn", 0.4335, 0.6111, 0.8887], ["Al", 0.9129, 0.7085, 0.8554], ["Sn", 0.0933, 0.4675, 0.8592], ["O", 0.4261, 0.8541, 0.591], ["O", 0.711, 0.9281, 0.8296], ["Sn", 0.8799, 0.3257, 0.5628], ["O", 0.5011, 0.0629, 0.4992], ["O", 0.0883, 0.0827, 0.6832], ["Sn", 0.6378, 0.5629, 0.8185], ["O", 0.9256, 0.425, 0.8856], ["O", 0.5741, 0.0263, 0.9093], ["O", 0.9396, 0.2454, 0.6239], ["O", 0.0528, 0.6375, 0.858], ["O", 0.6361, 0.1325, 0.9883], ["Al", 0.7575, 0.4635, 0.8899], ["O", 0.5957, 0.4879, 0.661], ["Sn", 0.4192, 0.9095, 0.9116], ["O", 0.5028, 0.8504, 0.7723], ["O", 0.6936, 0.2284, 0.4984], ["Sn", 0.8724, 0.6873, 0.7087]]}, "definitions": "The barrier for holes is the channel's valence edge less the insulator's, and that for electrons is the insulator's conduction edge less the channel's. By our own rule, the glass's valence edge passes over one filled level for every 20 anions, which in oxides usually puts it 0.2 to 0.7 eV under the highest, and with nitrogen can put it further. Its conduction edge passes over up to as many empty levels that are spread over fewer than ten atoms.", "notes_on_the_results": {"why_null": "Most of this design's stacks have no gap, so charge can cross their interfaces and pin the line-up. The mean barriers are left null, as are those of each stack with no gap."}, "run_times": ["r²SCAN and HSE06 on the channel's crystal in our DFT code (8 atoms): 120 s on 16 vCPUs (Intel Xeon).", "melt, quench and vibrations of the glass with PET-MAD, 6 runs (116 atoms): 1,803 to 2,078 s each on 4 vCPUs (AMD EPYC).", "r²SCAN relaxation of the glass in our DFT code, 6 runs (116 atoms): 131 to 1,586 s each on 16 vCPUs (AMD EPYC, Intel Xeon).", "levels of the glass in our DFT code, once with HSE06 and twice with dielectric-dependent PBE0, 6 runs (116 atoms): 427 to 1,094 s each on 16 vCPUs (AMD EPYC, Intel Xeon).", "melt and quench of the insulator on the channel with PET-MAD, 10 runs (220 atoms): 966 to 1,546 s each on 16 vCPUs (AMD EPYC).", "r²SCAN relaxation of the stack in our DFT code, 10 runs (220 atoms): 226 to 563 s each on 16 vCPUs (AMD EPYC, Intel Xeon)."]}